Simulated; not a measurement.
{"formula": "YNi", "space_group": "Pnma", "property": "relaxed structure and ground state", "method": {"name": "r²SCAN", "program": "dft", "in_general": "The crystal is relaxed with density functional theory in a plane-wave PAW code, using r²SCAN, a meta-GGA functional, with spin. DFT starts from a learned potential's guess (PET-MAD or PET-OMat) where that lies near the starting structure, and from the starting structure too where the guess goes far. A few collinear magnetic orders are tried wherever a moment survives, and the relaxation keeps the starting symmetry unless such an order lowers it. All this is at 0 K, for perfectly ordered crystals, without zero-point energy, spin–orbit coupling, a Hubbard U or long-range dispersion forces."}, "values": {"volume_Å3_per_atom": 20.09, "density_g_per_cm3": 6.1, "formation_energy_eV_per_atom": -0.374, "cohesive_energy_eV_per_atom": 4.76, "band_gap_eV": 0.0, "magnetic_order": "none"}, "structure": {"cell": {"a": 7.184, "b": 4.072, "c": 5.493}, "sites": [["Y", "4c", 0.1803, 0.25, 0.1322], ["Ni", "4c", 0.035, 0.25, 0.6182]], "relaxed_in": "r²SCAN", "starting_structure": "a measured one from the Crystallography Open Database", "before_relaxation": {"space_group": "Pnma", "cell": {"a": 7.156, "b": 4.124, "c": 5.515}, "sites": [["Y", "4c", 0.1798, 0.25, 0.1325], ["Ni", "4c", 0.0357, 0.25, 0.6233]]}}, "measured": ["Measured at an unlisted temperature: a = 7.156 Å, b = 4.124 Å and c = 5.515 Å (Klepp and Parthé, Acta Crystallographica B 36, 3093, 1980; COD 2106095). The relaxed volume is 1.3% smaller. In the measured cell, the relaxed fractional coordinates put every atom within 0.03 Å of its measured place."], "notes_on_the_results": {"notes": ["Relaxed YNi: space group Pnma, 8 atoms in the primitive cell, 20.09 Å³ per atom, 6.10 g/cm³", "Neighbours: Y has 7 Ni at 2.87 to 3.01 Å and 6 Y (4 at 3.56 and 2 at 3.60 Å). Ni has 2 Ni at 2.47 Å (111° apart) and 7 Y at 2.87 to 3.01 Å.", "Formation energy: −0.374 eV per atom, from hcp Y (space group P6_3/mmc, ferromagnetic in r²SCAN, unlike the real metal; the moments lower it by about 40 meV per atom) and ferromagnetic fcc Ni (space group Fm-3m).", "Cohesive energy: 4.76 eV per atom, from free atoms. The elements' own are Y 4.12, Ni 4.65. The calculated values leave out spin–orbit coupling, which lowers the cohesive energy of this crystal by 0.06 eV per atom, to 4.70. That estimate has only the changes in the elements' own cohesive energies.", "Magnetism: no moments. No lower state came from starting with parallel or opposed spins.", "Band gap (r²SCAN): none, so it is a metal. The density of states at the Fermi level, averaged over about 0.1 eV, is 0.70 per eV per atom."]}, "run_times": {"this_calculation": ["r²SCAN single point, 10 runs (8 atoms): from 9 s (200 k-points, light settings) to 27 s (200 k-points, spin-polarised, light settings) on 4 vCPUs (Intel Xeon), summing to 2.8 min.", "r²SCAN single point, 2 runs (16 atoms, 5×5×5 k-mesh, spin-polarised, light settings): 18 to 30 s each on 16 vCPUs.", "r²SCAN relaxation (8 atoms, 240 k-points, 5 steps): 7 s on 16 vCPUs (AMD EPYC).", "r²SCAN single point with band energies (8 atoms, 280 k-points, bands at 250 k-points): 8 s on 16 vCPUs (AMD EPYC).", "Together these used 28 vCPU-minutes."]}}